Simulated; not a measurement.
{"formula": "CsY(SeO4)2", "space_group": "P-3", "property": "Bader charges", "method": {"name": "r²SCAN, with Bader's analysis of the density", "program": "our DFT code", "known_error": "In our tests on over 100 crystals, our DFT code's and VASP's mean charges of an element differed by 0.01 e in the median, and by about 0.3 e at most, in perchlorates, where our DFT code's match a calculation with all the electrons."}, "notes": ["Sites are numbered by element in the order of the structure's list, and are given only where an element's atoms differ by 0.05 e or more.", "A Bader charge is not an oxidation state: in a salt it's usually smaller, and in an alloy it also counts how the atoms share the space.", "Our own script averages the atoms' charges, and gives any maximum of the density on a bond between two like atoms of a non-metal or metalloid to those atoms.", "The remaining notes are on the crystal's structure and ground state.", "The gap in r²SCAN is typically 20 to 30% too narrow, by our tests."], "structure": {"cell": {"a": 5.448, "c": 8.954}, "sites": [["Cs", "1a", 0, 0, 0], ["Y", "1b", 0, 0, 0.5], ["Se", "2d", "1/3", "2/3", 0.283], ["O", "2d", "1/3", "2/3", 0.1026], ["O", "6g", 0.0812, 0.3593, 0.3474]], "relaxed_in": "r²SCAN", "starting_structure": "a calculated one from the Alexandria database"}, "values": {"mean_charges_e": {"Cs": 0.92, "Y": 2.37, "Se": 3.03, "O": -1.17}, "charges_of_unlike_sites_e": {"O1": -1.1, "O2": -1.19}, "mean_basin_volumes_Å3": {"Cs": 37.5, "Y": 12.6, "Se": 8.5, "O": 18.6}}, "ground_state": {"method": "r²SCAN", "program": "our DFT code", "energy_above_hull_meV_per_atom": 0, "magnetic_order": "none"}, "notes_on_the_results": {"notes": ["The basins leave out 6% of the cell, where the density is under 0.001 electrons per bohr³."]}, "run_times": {"this_property": ["Our DFT code, r²SCAN single point with Bader charges (12 atoms, 192 k-points): 12 s on 4 vCPUs (Intel Xeon)."]}}